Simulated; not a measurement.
{"formula": "Zn3MnSe4", "space_group": "P-43m", "property": "electric field gradients and quadrupole couplings", "method": {"name": "r²SCAN", "program": "dft", "known_error": "In our tests on 74 crystals, none a known magnet or with a U, 83 quadrupole couplings lay typically 10% from the measured ones, but small ones can be far off, and in four salts with nearly degenerate d orbitals Fe's Mössbauer splittings were mostly 1.6 to 3 times too large."}, "notes": ["The gradients are for atoms at rest. Vzz is the tensor's principal value of largest size. A coupling is the size of eQVzz/h, for the isotope's tabulated quadrupole moment Q (Stone, IAEA, INDC(NDS)-0833, 2021).", "The gradients are those of the magnetic state, whose order, uneven filling of the orbitals or slight distortion can give a site a gradient or an asymmetry that the structure's symmetry forbids. Where it makes a site's atoms differ, the largest is given. An NQR line leaves out the hyperfine field of that order, which would split it.", "The remaining notes are on the crystal's structure and ground state.", "r²SCAN can choose the wrong magnetic order, or give one to a crystal that really has none."], "caution": "The crystal's structure or ground state is in some doubt; see the notes after the results.", "structure": {"cell": {"a": 5.719}, "sites": [["Zn", "3c", 0, 0.5, 0.5], ["Mn", "1a", 0, 0, 0], ["Se", "4e", 0.2545, 0.2545, 0.2545]], "relaxed_in": "r²SCAN", "starting_structure": "a calculated one, made by putting other elements into a structure from the Materials Project or the Crystallography Open Database and relaxing it with the learned potential PET-OMat"}, "values": {"sites": {"Zn": {"Vzz_1e21_V_per_m2": -0.71, "asymmetry": 0.0, "Vzz_axis": "along ⟨100⟩", "isotope": "67Zn", "quadrupole_coupling_size_MHz": 2.1, "highest_NQR_line_MHz": 0.629}, "Mn": {"Vzz_1e21_V_per_m2": 0.029, "asymmetry": 0.0, "isotope": "55Mn", "quadrupole_coupling_size_MHz": 0.23, "highest_NQR_line_MHz": 0.069}, "Se": {"Vzz_1e21_V_per_m2": -7.21, "asymmetry": 0.01}}}, "ground_state": {"method": "r²SCAN", "program": "dft", "energy_above_hull_meV_per_atom": 13, "magnetic_order": "antiferromagnetic"}, "notes_on_the_results": {"notes": ["Among the atoms of Zn, Vzz lies along 3 different directions.", "The remaining notes are on the crystal's structure and ground state.", "Without a U, the gap in r²SCAN of a compound with moments on an open d shell can be several times too narrow."]}, "run_times": {"this_property": ["r²SCAN single point with electric field gradients (16 atoms, 128 k-points, spin-polarised): 23 s on 16 vCPUs (AMD EPYC)."]}}